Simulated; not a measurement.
{"formula": "Zr2Rh3In2", "space_group": "R-3m", "property": "electric field gradients and quadrupole couplings", "method": {"name": "r²SCAN", "program": "dft", "known_error": "In our tests on 74 crystals, 83 quadrupole couplings of various elements lay typically 10% from the measured ones, and within 25% four times in five, though small ones can be far off."}, "notes": ["The gradients are for atoms at rest. Vzz is the tensor's principal value of largest size. A coupling is the size of eQVzz/h, for the isotope's tabulated quadrupole moment Q (Stone, IAEA, INDC(NDS)-0833, 2021). A site's number counts its element's sites in the structure's order.", "Spin–orbit coupling is left out, which can move the gradients at and beside In. In our tests it moved some heavy elements' by next to nothing, and Bi's in Bi₂Se₃ by over half."], "caution": "Some of these results are doubtful; see the notes after them.", "structure": {"cell": {"a": 4.597, "c": 21.598}, "sites": [["Zr", "6c", 0, 0, 0.3823], ["Rh", "3a", 0, 0, 0], ["Rh", "6c", 0, 0, 0.258], ["In", "6c", 0, 0, 0.1301]], "relaxed_in": "r²SCAN", "starting_structure": "a calculated one from the Alexandria database"}, "values": {"sites": {"Zr": {"Vzz_1e21_V_per_m2": 10.9, "asymmetry": 0.0, "isotope": "91Zr", "quadrupole_coupling_size_MHz": 46.5, "highest_NQR_line_MHz": 13.9}, "Rh1": {"Vzz_1e21_V_per_m2": -0.87, "asymmetry": 0.0}, "Rh2": {"Vzz_1e21_V_per_m2": 4.68, "asymmetry": 0.0}, "In": {"Vzz_1e21_V_per_m2": -9.28, "asymmetry": 0.0, "Vzz_axis": "along c (towards a neighbouring Rh)", "isotope": "115In", "quadrupole_coupling_size_MHz": 173, "highest_NQR_line_MHz": 28.9}}}, "ground_state": {"method": "r²SCAN", "program": "dft", "energy_above_hull_meV_per_atom": 36, "magnetic_order": "none"}, "notes_on_the_results": {"notes": ["By Löwdin's projections, In's p orbital along the axis of Vzz holds 0.83 electrons, and the two across it 0.73 each on average. These counts move charge from anions to cations, so they compare only between sites with like neighbours, and to about 0.03 electron. In our tests an imbalance of under 0.2 electron followed the gradient poorly.", "At Zr, Rh1 and Rh2, a coarser mesh of k-points may change the gradient by up to a quarter, or by 0.04 × 10²¹ V/m² where it is small."]}, "run_times": {"this_property": ["r²SCAN single point with electric field gradients (7 atoms, 2,916 k-points): 13 s on 16 vCPUs (Intel Xeon).", "r²SCAN single point with electric field gradients (7 atoms, 1,372 k-points): 38 s on 4 vCPUs (Intel Xeon).", "r²SCAN single point (7 atoms, 864 k-points): 28 s on 4 vCPUs (Intel Xeon).", "Together these used 7.9 vCPU-minutes."]}}